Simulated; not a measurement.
{"formula": "Sr13Pt2", "space_group": "P-1", "property": "electric field gradients and quadrupole couplings", "method": {"name": "r²SCAN", "program": "our DFT code", "known_error": "In our tests on 74 crystals, none a known magnet or with a U, 83 quadrupole couplings lay typically 10% from the measured ones, but small ones can be far off, and in four salts with nearly degenerate d orbitals Fe's Mössbauer splittings were mostly 1.6 to 3 times too large."}, "notes": ["The gradients are for atoms at rest. Vzz is the tensor's principal value of largest size. A coupling is the size of eQVzz/h, for the isotope's tabulated quadrupole moment Q (Stone, IAEA, INDC(NDS)-0833, 2021). A site's number counts its element's sites in the structure's order. The gradients are calculated with harder PAW data than usual, which can change the gradients at elements other than Pt by about a tenth.", "Spin–orbit coupling is left out, which can move the gradients at and beside Pt. In our tests it moved some heavy elements' by next to nothing, and Bi's in Bi₂Se₃ by over half.", "The gradient at Pt is what is left of large parts that cancel. In our repeats of gradients over 0.3 × 10²¹ V/m² that passed our other checks, our DFT code's and VASP's sizes differed by over a quarter at 3 of 36 sites of Pd and 12 of 55 of Pt."], "caution": "Some of these results are doubtful; see the notes after them.", "values": {"sites": {"Sr1": {"Vzz_1e21_V_per_m2": -7.42, "asymmetry": 0.02, "isotope": "87Sr", "quadrupole_coupling_size_MHz": 54.7, "highest_NQR_line_MHz": 9.12}, "Sr2": {"Vzz_1e21_V_per_m2": -3.78, "asymmetry": 0.04, "isotope": "87Sr", "quadrupole_coupling_size_MHz": 27.9, "highest_NQR_line_MHz": 4.65}, "Sr3": {"Vzz_1e21_V_per_m2": -3.86, "asymmetry": 0.12, "isotope": "87Sr", "quadrupole_coupling_size_MHz": 28.5, "highest_NQR_line_MHz": 4.74}, "Sr4": {"Vzz_1e21_V_per_m2": 0.15, "asymmetry": 0.47, "isotope": "87Sr", "quadrupole_coupling_size_MHz": 1.08, "highest_NQR_line_MHz": 0.176}, "Sr5": {"Vzz_1e21_V_per_m2": -4.01, "asymmetry": 0.08, "isotope": "87Sr", "quadrupole_coupling_size_MHz": 29.5, "highest_NQR_line_MHz": 4.92}, "Sr6": {"Vzz_1e21_V_per_m2": -4.16, "asymmetry": 0.07, "isotope": "87Sr", "quadrupole_coupling_size_MHz": 30.7, "highest_NQR_line_MHz": 5.12}, "Sr7": {"Vzz_1e21_V_per_m2": -3.91, "asymmetry": 0.03, "isotope": "87Sr", "quadrupole_coupling_size_MHz": 28.9, "highest_NQR_line_MHz": 4.81}}}, "structure": {"cell": {"a": 7.526, "b": 9.652, "c": 11.416, "alpha": 65.06, "beta": 83.45, "gamma": 82.91}, "sites": [["Sr", "1a", 0, 0, 0], ["Sr", "2i", 0.0817, 0.8512, 0.6951], ["Sr", "2i", 0.1419, 0.6997, 0.3805], ["Sr", "2i", 0.233, 0.5319, 0.0797], ["Sr", "2i", 0.3055, 0.3793, 0.7688], ["Sr", "2i", 0.3786, 0.2299, 0.4688], ["Sr", "2i", 0.4737, 0.0722, 0.1574], ["Pt", "2i", 0.192, 0.1152, 0.7325]], "relaxed_in": "r²SCAN", "starting_structure": "a calculated one from the Open Quantum Materials Database"}, "ground_state": {"method": "r²SCAN", "program": "our DFT code", "energy_above_hull_meV_per_atom": 2, "magnetic_order": "ferromagnetic", "kind_of_order_is_decided_in_this_method": false}, "notes_on_the_results": {"notes": ["The run for the nuclei lost most of the crystal's weak moments, so its values aren't those of the magnetic state.", "At Pt, a coarser mesh of k-points changes the gradient by 15%.", "By Löwdin's projections, Pt's d orbitals hold 9.18 electrons, and dxy + dx²−y² − (dxz + dyz)/2 − dz² is −0.01, with z along the axis of Vzz. These counts move charge from anions to cations, so they compare only between sites with like neighbours, and to about 0.03 electron. A positive imbalance makes Vzz more positive, but uneven p orbitals, which aren't counted, often outweigh it.", "At Sr1, Sr2, Sr3, Sr4, Sr5, Sr6 and Sr7, a coarser mesh of k-points may change the gradient by up to a quarter, or by 0.04 × 10²¹ V/m² where it is small.", "The remaining notes are on the crystal's structure and ground state.", "The magnetic order is undecided, since a rougher run with opposed spins, which are slight within the atomic spheres, ended near or below parallel spins and wasn't followed up. DFT often gives a metal weak moments that the real one lacks, so this one's may not be real."]}, "run_times": {"this_property": ["Our DFT code, r²SCAN single point with electric field gradients (15 atoms, 294 k-points, spin-polarised, 800 eV cutoff): 13 min on 32 vCPUs (AMD EPYC).", "Our DFT code, r²SCAN single point with electric field gradients (15 atoms, 140 k-points, spin-polarised, 800 eV cutoff): 12 min on 16 vCPUs (AMD EPYC).", "Our DFT code, r²SCAN single point, 2 runs (15 atoms, 140 k-points, spin-polarised): 6.6 to 7.7 min each on 16 vCPUs (AMD EPYC).", "Together these used 14 vCPU-hours."]}}